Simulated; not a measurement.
{"formula": "Rh4GaSb", "space_group": "Cmcm", "property": "relaxed structure and formation energy", "method": {"name": "r²SCAN", "program": "dft", "known_error": "On alloys and other crystals with few anions or none in our tests, it missed measured formation enthalpies by 0.05 eV per atom and volumes by 1.5% on average. Its competing phases and elements may have used any of our builds. Put on one zero, their energies agreed within 0.13 meV per atom in nine of ten, but about one magnetic run in fifty ended in another state."}, "notes": ["A learned potential took the relaxation's first steps, and DFT finished it. No distortion of lower symmetry was looked for, except any that an order of spins or orbitals brings, so the crystal may be unstable against one.", "The values with spin–orbit coupling rest on a further run, with no atom moved. All the others leave it out.", "The hull is built from a list of measured and predicted phases of these elements, in the same method. Most of those were relaxed by a learned potential and then loosely by DFT, which in a few left the potential's cell as it was.", "In our tests the cohesive energies of 22 transition metals missed by 0.4 eV per atom on average, and a compound carries its elements' errors in proportion.", "The states at the Fermi level are averaged over about 0.1 eV.", "A label such as Rh1 counts that element's sites, in the structure's order.", "The formation energy is relative to fcc Rh, α-Ga and rhombohedral Sb.", "Our list of phases has no other structure of this formula, so none was compared."], "values": {"formation_energy_eV_per_atom": -0.394, "energy_above_hull_meV_per_atom": 37, "cohesive_energy_eV_per_atom": 4.92, "band_gap_eV": 0.0, "states_at_fermi_level_per_eV_per_atom": 0.7, "unenhanced_sommerfeld_coefficient_mJ_per_K2_per_mol_of_atoms": 1.64, "density_g_per_cm3": 11.24, "volume_Å3_per_atom": 14.85, "magnetic_order": "none", "formation_energy_with_spin_orbit_eV_per_atom": -0.389, "band_gap_with_spin_orbit_eV": 0.0, "states_at_fermi_level_with_spin_orbit_per_eV_per_atom": 0.7, "dimensions_of_bonding": 3, "is_polar": false, "nearest_neighbours_Å": {"Rh–Ga": 2.61, "Rh–Sb": 2.61, "Rh–Rh": 2.64}, "neighbours": {"Rh1": "6 Rh (2 at 2.64 and 4 at 2.80 Å), 4 Ga at 2.70 Å and 2 Sb at 2.94 Å [cuboctahedron]", "Rh2": "2 Ga at 2.64 Å, 8 Rh (2 at 2.64, 4 at 2.79 and 2 at 2.83 Å) and 2 Sb at 2.78 Å [cuboctahedron]", "Rh3": "2 Ga at 2.61 and 2.72 Å, 3 Sb (2 at 2.61 and 1 at 2.74 Å) and 7 Rh at 2.79 to 3.06 Å", "Ga": "10 Rh at 2.61 to 2.72 Å", "Sb": "10 Rh at 2.61 to 2.94 Å"}, "shortest_distances_of_other_pairs_Å": {"Ga–Sb": 3.24, "Ga–Ga": 3.61}, "lowest_mixture_of_other_formulas": [{"formula": "Rh2Ga", "space_group": "Pnma", "share_of_atoms": 0.5, "formation_energy_eV_per_atom": -0.487, "structure_is_from": "Alexandria"}, {"formula": "Rh3Sb2", "space_group": "Cmcm", "share_of_atoms": 0.417, "formation_energy_eV_per_atom": -0.449, "structure_is_from": "our own calculations"}, {"formula": "Rh", "share_of_atoms": 0.083}], "energy_above_that_mixture_meV_per_atom": 37}, "structure": {"cell": {"a": 4.001, "b": 12.416, "c": 7.172}, "sites": [["Rh", "4a", 0, 0, 0], ["Rh", "4c", 0, 0.1566, 0.25], ["Rh", "8f", 0, 0.3425, 0.0221], ["Ga", "4c", 0, 0.518, 0.25], ["Sb", "4c", 0, 0.8123, 0.25]], "relaxed_in": "r²SCAN", "before_relaxation": {"source": "a calculated one from the Alexandria database", "space_group": "Cmcm", "cell": {"a": 4.029, "b": 12.52, "c": 7.26}, "sites": [["Rh", "4a", 0, 0, 0], ["Rh", "4c", 0, 0.1574, 0.25], ["Rh", "8f", 0, 0.3417, 0.0212], ["Ga", "4c", 0, 0.5179, 0.25], ["Sb", "4c", 0, 0.8131, 0.25]]}}, "notes_on_the_results": {"notes": ["No lower state came from starting with parallel or opposed spins."]}, "run_times": {"relaxation_and_ground_state": ["The learned potential PET-MAD, first guess at the structure, which DFT may not use (12 atoms): 20 s on 4 vCPUs (AMD EPYC).", "r²SCAN single point, 7 runs (12 atoms): from 14 s (48 k-points, spin-polarised) to 40 s (192 k-points, spin-polarised, light settings) on 4 vCPUs, summing to 3.3 min.", "r²SCAN single point, 4 runs (spin-polarised, light settings): from 16 s (12 atoms, 192 k-points) to 27 s (24 atoms, 96 k-points) on 16 vCPUs (AMD EPYC), summing to 84 s.", "r²SCAN relaxation (12 atoms, 216 k-points, 7 steps): 12 s on 16 vCPUs (AMD EPYC).", "r²SCAN single point with band energies (12 atoms, 240 k-points, bands at 204 k-points): 13 s on 16 vCPUs (AMD EPYC).", "r²SCAN single point with density of states (12 atoms, 108 k-points, 864-point k-mesh for the density of states): 10 s on 16 vCPUs (AMD EPYC).", "r²SCAN+SOC single point with density of states (12 atoms, 108 k-points, 864-point k-mesh for the density of states): 38 s on 16 vCPUs (AMD EPYC).", "Together these used 56 vCPU-minutes."]}}